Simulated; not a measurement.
{"formula": "Sr3Cr2TiO9", "space_group": "C2", "property": "relaxed structure and formation energy", "method": {"name": "r²SCAN+U (U = 1 eV on Cr and 1.4 eV on Ti)", "program": "dft", "known_error": "On oxides and halides with a U in our tests, it missed measured formation enthalpies by 0.03 eV per atom and volumes by 1% on average. Its competing phases and elements may have used any of our builds. Put on one zero, their energies agreed within 0.13 meV per atom in nine of ten, but about one magnetic run in fifty ended in another state."}, "notes": ["A learned potential took the relaxation's first steps, and DFT finished it. No distortion of lower symmetry was looked for, except any that an order of spins or orbitals brings, so the crystal may be unstable against one.", "The hull is built from a list of measured and predicted phases of these elements, in the same method. Most of those were relaxed by a learned potential and then loosely by DFT, which in a few left the potential's cell as it was.", "The energies of the metals with a U, and of O₂, F₂ and Cl₂, each have a shift that is fitted to measured formation enthalpies.", "A label such as Sr1 counts that element's sites, in the structure's order.", "The crystal's structure is within 0.1 Å of space group C2/m.", "The formation energy is relative to fcc Sr (ferromagnetic in r²SCAN, unlike the real metal; the moments lower that metal by about 8 meV per Sr atom), Cr's fitted energy, Ti's fitted energy and O₂'s fitted energy.", "Our list of phases has no other structure of this formula, so none was compared.", "Its gap is called direct or indirect in the zone of the magnetic cell, which is twice as large as the crystal's primitive cell and folds its bands.", "r²SCAN+U can choose the wrong magnetic order, or give one to a crystal that really has none.", "With a U, an order of the d orbitals can distort a crystal far more than it really does."], "caution": "Some of these results are doubtful; see the notes after them.", "structure": {"cell": {"a": 9.383, "b": 5.472, "c": 6.668, "beta": 90.81}, "sites": [["Sr", "2a", 0, 0, 0], ["Sr", "4c", 0.1675, 0.4999, 0.6682], ["Cr", "4c", 0.1659, 0.4982, 0.1635], ["Ti", "2b", 0, 0.0029, 0.5], ["O", "2a", 0, 0.5048, 0], ["O", "4c", 0.0819, 0.2468, 0.3309], ["O", "4c", 0.0834, 0.7431, 0.3303], ["O", "4c", 0.1717, 0.9982, 0.6692], ["O", "4c", 0.248, 0.2582, 0.0018]], "relaxed_in": "r²SCAN+U (U = 1 eV on Cr and 1.4 eV on Ti)", "before_relaxation": {"source": "a calculated one from the Alexandria database", "space_group": "P-3m1", "cell": {"a": 5.522, "c": 6.756}, "sites": [["Sr", "1a", 0, 0, 0], ["Sr", "2d", "1/3", "2/3", 0.3314], ["Cr", "2d", "1/3", "2/3", 0.8358], ["Ti", "1b", 0, 0, 0.5], ["O", "3e", 0.5, 0, 0], ["O", "6i", 0.1676, 0.8324, 0.6681]]}}, "values": {"formation_energy_eV_per_atom": -2.912, "energy_above_hull_meV_per_atom": 17, "band_gap_eV": 0.71, "gap_is_direct": true, "least_direct_gap_eV": 0.71, "density_g_per_cm3": 5.42, "volume_Å3_per_atom": 11.41, "magnetic_order": "antiferromagnetic", "kind_of_order_is_decided_in_this_method": true, "net_moment_μB_per_formula_unit": 0.0, "dimensions_of_bonding": 3, "is_polar": false, "nearest_neighbours_Å": {"Cr–O": 1.87, "Ti–O": 1.92, "Sr–O": 2.69}, "neighbours": {"Sr1 and Sr2": "12 O at 2.69 to 2.76 Å [SrO₁₂ cuboctahedron]", "Cr": "6 O at 1.87 to 1.98 Å [CrO₆ octahedron]", "Ti": "6 O (2 at 1.92, 2 at 1.95 and 2 at 1.99 Å) [TiO₆ octahedron]", "O1 and O5": "2 Cr at 1.87 to 1.98 Å (178 to 179° apart) and 4 Sr at 2.69 to 2.76 Å", "O2, O3 and O4": "1 Ti at 1.92 to 1.99 Å, 1 Cr at 1.88 to 1.95 Å (Ti–O–Cr 179°) and 4 Sr at 2.69 to 2.75 Å"}, "shortest_distances_of_other_pairs_Å": {"Sr–Cr": 3.3, "Sr–Ti": 3.33, "Cr–Cr": 3.77, "Sr–Sr": 3.8, "Cr–Ti": 3.83}, "lowest_mixture_of_other_formulas": [{"formula": "Sr3Cr2O8", "space_group": "C2", "share_of_atoms": 0.433, "formation_energy_eV_per_atom": -2.668, "structure_is_from": "the Materials Project"}, {"formula": "SrTiO3", "space_group": "I4/mcm", "share_of_atoms": 0.333, "formation_energy_eV_per_atom": -3.459, "structure_is_from": "the Materials Project"}, {"formula": "SrCr2O4", "space_group": "Pmmn", "share_of_atoms": 0.233, "formation_energy_eV_per_atom": -2.66, "structure_is_from": "the Materials Project"}], "energy_above_that_mixture_meV_per_atom": 17}, "notes_on_the_results": {"notes": ["The crystal's relaxation began in space group P-3m1 with 15 atoms in the primitive cell, and didn't keep that symmetry.", "Through its 12 O, Sr1 shares faces with 6 Sr, 6 Cr and 2 Ti, and corners with 12 Sr. Through its 12 O, Sr2 shares faces with 6 Sr, 5 Cr and 3 Ti, and corners with 12 Sr. Through its 6 O, Cr shares faces with 8 Sr, and corners with 3 Cr (Cr–O–Cr 178 to 179°) and 3 Ti. Through its 6 O, Ti shares faces with 8 Sr, and corners with 6 Cr.", "Occupations of the d shells' natural orbitals, out of 1 for each spin, with U = 1 eV on Cr and 1.4 eV on Ti: Cr, majority 0.98, 0.95, 0.41, 0.40, 0.35 and minority 0.33, 0.30, 0.23, 0.18, 0.17; Ti, 0.28 × 2, 0.20, 0.19 × 2 in both spins.", "The electrons with a U may settle in several states, and this is the lowest that a search found in this cell. The orbitals with a U have less symmetry than the starting structure, and the atoms were free to follow.", "In our tests on oxides of tetravalent or pentavalent Cr, so narrow a gap in r²SCAN with a U was typically a quarter of HSE06's. So it may be several times too narrow, though the only one that we could set against measurement was too wide."]}, "run_times": {"relaxation_and_ground_state": ["The learned potential PET-OMat, first guess at the structure, which DFT may not use (15 atoms): 9 s on 4 vCPUs (AMD EPYC).", "r²SCAN+U single point, 16 runs: from 12 s (15 atoms, 72 k-points, light settings) to 48 s (30 atoms, 24 k-points, spin-polarised, light settings) on 4 vCPUs (AMD EPYC), summing to 7.7 min.", "r²SCAN+U single point, 16 runs (spin-polarised): from 11 s (15 atoms, 96 k-points, light settings) to 54 s (30 atoms, 64 k-points, light settings) on 16 vCPUs (AMD EPYC), summing to 6.4 min.", "r²SCAN+U search for the lowest filling of the orbitals, 3 runs (spin-polarised, light settings): from 57 s (30 atoms, 12 k-points) to 5.0 min (15 atoms, 18 k-points) on 4 vCPUs (AMD EPYC), summing to 9.4 min.", "r²SCAN+U relaxation, 6 runs (spin-polarised): from 31 s (15 atoms, 108 k-points, 5 steps) to 94 s (15 atoms, 120 k-points, 11 steps) on 16 vCPUs (AMD EPYC), summing to 6.2 min.", "r²SCAN+U single point (15 atoms, 60 k-points, spin-polarised): 6.6 min on 4 vCPUs (AMD EPYC).", "r²SCAN+U single point with band energies, 3 runs (30 atoms, 135 k-points, spin-polarised): from 59 s (bands at 15 k-points) to 1.9 min (bands at 112 k-points) on 16 vCPUs (AMD EPYC), summing to 4.1 min.", "Together these used 6.0 vCPU-hours."]}}